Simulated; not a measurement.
{"what": "Modifying a surface, as before an etch: added S, on bare Al(110)", "coverage": "4 S atoms in the cell, which is 4.4 per nm², or 1/2 for each (1×1) cell of the unreconstructed face", "series": "The coverage changes, through 1, 2, 4, 6, 8, 12 and 16 in the cell.", "method": "Plane-wave PAW DFT in our DFT code, with a smooth cutoff centred on 570 eV, a shifted 3×4 mesh, a dipole correction, and Gaussian smearing of 0.2 eV, extrapolated to zero. Slabs and gases were relaxed in r²SCAN+rVV10. RPBE and rev-vdW-DF2 are single points on the r²SCAN+rVV10 structures and lattice, and of those only rev-vdW-DF2 has dispersion. The cell keeps the untreated lattice, so a modified layer can be strained. Energies have no zero-point, thermal or spin–orbit terms, and none is a barrier. Each slab's energy had a search for lower electronic states, spin-polarised ones included. Each gas is the lowest of a few shapes, in each functional's own lowest spin, which needn't be the measured ground state.", "starting_surface": "Al₆₄, over 90.0 Å². The slab was cut from the bulk crystal, with 8 atomic layers. The lowest 3 are held at the bulk's places.", "search": "Basin hopping with short anneals, on the learned potentials PET-MAD-XS and PET-MAD-S (1.6), which have no spin, tried 6,359 structures, with the added atoms on the surface, in its bonds and beneath it. From the lowest, 200 more were tried on another learned potential. The lowest structures with other added elements were also tried here, first on a learned potential. The surface's own atoms could move, but none was added or lost. A structure didn't count if a molecule had come off, if two like added atoms had bonded, if one lay among the held atoms, or if it stood over 6 Å above the starting top. DFT calculated 20 of them and relaxed 7, with PET-MAD-S choosing the optimiser's steps. DFT ranked them without spin, apart from the few that had a search for lower states. The lowest in this cell needn't be the real surface's form, nor one that it can reach.", "known_errors": "This kind's check against measurements passed for structures, and missed for energies and levels. In r²SCAN+rVV10, 25 bond lengths of adatoms on metals, Si and Ge were off by a mean 1.3% (0.03 Å), and the commonest site was right in all 30 layers, though for I on Ni(100) the lowest structure was a rebuilt one, and not the measured overlayer. It overbound H, O, Cl and I on metals by a mean 12% of the bond to the free atom (0.41 eV in 14 cases, against a mark of 8%), and by 28% in the four with a halogen. On those 14, rev-vdW-DF2 erred by 12% and RPBE by 5%. They take the lowest calculated coverage, which can be below the measured one. In r²SCAN+rVV10, eight changes of a work function, ionisation energy or electron affinity were off by a mean 38% (0.51 eV, against a mark of 25%), and 11 of 12 measured signs were right. The largest error was 87% (2.6 eV), for O on diamond, where the search found a rebuilt layer that the real surface needn't have. Against nine measured enthalpies of reactions among main-group gases, the bare electronic energies were off by a mean 2% (0.16 eV) in r²SCAN+rVV10, 8% in RPBE, 5% in rev-vdW-DF2 and 2% in HSE06. Against four of tungsten's fluorides, which also lack spin–orbit coupling, r²SCAN+rVV10 overbound by a mean 7% (0.9 eV). Removal energies haven't been checked against measurements, and aren't etch rates. They can jump by several eV between coverages, with how well the hole heals. Of about 1,600 whose remaining atoms another calculation also reached, a fifth were over 10% lower with the rest in its lowest known form. RPBE's removal energies can be far below the others'. In one test each on Si, TiN and HfO₂, relaxing the slabs in RPBE at its own volume raised them by 1, 5 and 19% (up to 0.65 eV), which closed under a fifth of that difference. A second search, twice as hard and from another seed, ended over 0.05 eV a cell above or below the first in 3 of 78 plain overlayers, and in 33 of 76 rebuilt layers. Those 33 differed by a median 3% of the mean reaction energy (0.04 eV), and four by over 10%. On the same structures and one k-point, VASP differed from our DFT code by a mean 0.7% in both 173 reaction energies (0.01 eV) and 100 removal energies (0.03 eV). Lower structures can still have been missed. A rebuilt layer's shift of levels depends on the structure that its search ended in, which all the methods share. In 76 such layers a second search moved it by a mean 22% (0.24 eV) in r²SCAN+rVV10, and by up to 2 eV, with a change of sign. It moved 78 plain overlayers' shifts by a mean 4%, and seven of those by 0.05 to 0.5 eV.", "lowest_structure_in_r²SCAN+rVV10": "Back bonds broken in the cell: 8. Added atoms that lie beneath a neighbour: 0. Atoms other than H, N, O, S and halogens that lie over 1.2 Å from the starting places that they best match: 2 Al (up to 2.3 Å).", "reaction_energies_eV (negative is downhill)": [{"reaction": "1/2 S₂(g) → S(surface)", "mean_from_the_starting_surface": {"r²SCAN+rVV10": -2.69, "RPBE": -2.19, "rev-vdW-DF2": -2.58}, "methods_on_its_sign": "they agree", "mean_from_2_to_4_in_the_cell": {"r²SCAN+rVV10": -2.77, "RPBE": -2.35, "rev-vdW-DF2": -2.73}}, {"reaction": "S(g) → S(surface)", "mean_from_the_starting_surface": {"r²SCAN+rVV10": -5.12, "RPBE": -4.53, "rev-vdW-DF2": -5.04}, "methods_on_its_sign": "they agree"}, {"reaction": "H₂S(g) → S(surface) + H₂(g)", "mean_from_the_starting_surface": {"r²SCAN+rVV10": -1.87, "RPBE": -1.42, "rev-vdW-DF2": -1.82}, "methods_on_its_sign": "they agree"}], "taking_off_an_atom": {"about": "The energy to take one atom of the surface into the gas, alone or with ligands from within 5 Å. PET-MAD-S ranked up to 12 unlike atoms that have enough within that reach, mostly with only their own and the nearest others, and DFT relaxed what the easiest of those left behind. That had no further search, so each value is an upper bound on its reaction's energy in this cell. A lone atom was taken from a modified site. Bonds and moves are net changes, since a like atom can drop into the hole. Only these products were tried.", "from_this_surface": [{"leaves_as": "Al(g)", "its_unpaired_electrons_in_r²SCAN+rVV10": 1, "energy_eV": {"r²SCAN+rVV10": 3.43, "RPBE": 2.8, "rev-vdW-DF2": 3.05}, "methods_on_the_sign": "they agree", "bonds_cut": {"Al–Al": 6, "Al–S": 2}, "atoms_tried": 4, "largest_move_of_the_rest_Å": 0.18}], "from_the_starting_surface": [{"leaves_as": "Al(g)", "its_unpaired_electrons_in_r²SCAN+rVV10": 1, "energy_eV": {"r²SCAN+rVV10": 3.92, "RPBE": 3.27, "rev-vdW-DF2": 3.48}, "methods_on_the_sign": "they agree", "bonds_cut": {"Al–Al": 7}, "atoms_tried": 3, "largest_move_of_the_rest_Å": 0.09}]}, "the_modified_layer": {"about": "All in r²SCAN+rVV10, as means over each group. For the surface's own atoms, two numbers are the values before and after the modification. Bonds are judged by distance. A back bond joins two of the starting surface's atoms, other than H and terminal groups, and counts as broken once it's 25% longer or another atom has gone into it. ICOHP (more negative for a stronger covalent bond, and not a bond energy) and the bond order ICOBI come from our DFT code's own, still provisional projection, and compare only between bonds of the same elements. Bader's charges are left out where their basins are in doubt. Löwdin's depend on the projection, and show only trends.", "added_atoms": [{"atoms": "2 S, bonded to 4 Al", "height_over_those_Å": 1.17, "Bader_charge_e": -1.66, "Löwdin_charge_e": -0.26, "S–Al": {"length_Å": 2.495, "range_Å": [2.33, 2.59], "ICOHP_eV": -3.36, "ICOBI": 0.49}}, {"atoms": "2 S, bonded to 3 Al", "height_over_those_Å": 1.27, "Bader_charge_e": -1.61, "Löwdin_charge_e": -0.31, "S–Al": {"length_Å": 2.366, "ICOHP_eV": -4.49, "ICOBI": 0.67}}], "lowest_and_highest_added_atom_over_the_starting_top_Å": [1.11, 1.95], "mean_distance_to_the_nearest_like_added_atom_Å": {"S": 3.85}, "the_surface's_atoms": [{"atoms": "4 Al, bonded to 1 S of the added atoms", "rise_Å": -0.01, "Bader_charge_e": [0.0, 0.42], "change_of_Löwdin_charge_e": 0.15, "back_bonds_an_atom": {"before": 9.0, "kept": 8.5, "broken": 0.5}, "kept_back_bonds": {"to": "Al", "length_Å": [2.807, 2.856], "ICOHP_eV": [-1.96, -1.76], "ICOBI": [0.304, 0.263]}}, {"atoms": "2 Al, bonded to 2 S of the added atoms", "rise_Å": 0.06, "Bader_charge_e": [-0.07, 0.59], "change_of_Löwdin_charge_e": 0.19, "back_bonds_an_atom": {"before": 7.0, "kept": 6.0, "broken": 1.0}, "kept_back_bonds": {"to": "Al", "length_Å": [2.784, 2.813], "ICOHP_eV": [-2.13, -2.0], "ICOBI": [0.354, 0.314]}}, {"atoms": "2 Al, bonded to 3 S of the added atoms", "rise_Å": 1.0, "Bader_charge_e": [-0.07, null], "change_of_Löwdin_charge_e": 0.46, "back_bonds_an_atom": {"before": 7.0, "kept": 3.0, "broken": 4.0}, "kept_back_bonds": {"to": "Al", "length_Å": [2.791, 2.946], "ICOHP_eV": [-2.29, -1.69], "ICOBI": [0.38, 0.258]}}], "broken_back_bonds_in_the_cell": 8}, "levels_eV": {"work_function_before_and_after": {"r²SCAN+rVV10": [4.18, 4.26], "RPBE": [4.03, 4.14], "rev-vdW-DF2": [4.26, 4.41]}, "its_change": {"r²SCAN+rVV10": 0.08, "RPBE": 0.12, "rev-vdW-DF2": 0.15}}, "other_structures": {"others_that_r²SCAN+rVV10_relaxed_to_within_0.01_to_0.2_eV_a_cell": 0, "some_with_other_sites_or_bonds (which needn't be the next lowest)": [{"r²SCAN+rVV10_energy_above_this_one_eV_a_cell": 0.65, "added_atoms": "4 S bonded to 2 Al. Broken bonds of the surface's own: 0."}]}, "structure": {"about": "Relaxed in r²SCAN+rVV10, in Cartesian Å, and without its 40 deepest atoms.", "cell": [[11.281, 0.0, 0.0], [0.0, 7.977, 0.0], [0.0, 0.0, 29.0]], "added": ["S 10.01 3.98 13.76", "S 10.00 7.97 13.76", "S 6.82 5.97 12.93", "S 6.82 1.99 12.92"], "others": ["Al 9.14 5.98 12.82", "Al 9.14 1.99 12.82", "Al 5.56 7.96 11.87", "Al 5.56 3.98 11.87", "Al 0.10 7.97 11.84", "Al 0.09 3.98 11.84", "Al 2.87 7.97 11.82", "Al 2.87 3.98 11.82", "Al 1.44 5.98 10.53", "Al 1.44 1.99 10.53", "Al 7.09 1.99 10.45", "Al 7.10 5.98 10.45", "Al 4.22 1.99 10.42", "Al 4.21 5.98 10.42", "Al 9.91 5.98 10.37", "Al 9.91 1.99 10.37", "Al 5.70 7.97 9.10", "Al 5.70 3.98 9.10", "Al 11.28 7.97 9.05", "Al 11.28 3.98 9.05", "Al 8.45 7.97 9.05", "Al 8.45 3.98 9.05", "Al 2.83 7.97 9.04", "Al 2.84 3.98 9.04"]}, "run_times": ["r²SCAN+rVV10 relaxation of the starting surface in our DFT code, with other functionals' single points (64 atoms): 290 s on 16 vCPUs (AMD EPYC).", "r²SCAN+rVV10 relaxations of a gas in our DFT code, with other functionals' single points, 5 runs (1 to 3 atoms): 29 to 1,029 s each on 8 vCPUs (AMD EPYC).", "relaxations with the treatment undone, on the learned potential PET-MAD-S (1.6): 48 s on 32 vCPUs (AMD EPYC 9755).", "r²SCAN+rVV10 relaxations of the surfaces that products leave behind, in our DFT code, with other functionals' single points, 2 runs (63 to 67 atoms): 539 to 573 s each on 32 vCPUs (AMD EPYC, Intel Xeon).", "basin hopping on the learned potentials PET-MAD-XS and PET-MAD-S (1.6), 2 runs (68 atoms): 612 to 703 s each on 16 vCPUs (AMD EPYC, Intel Xeon).", "random changes to structures, with no calculation: 7 s on 4 vCPUs (Intel Xeon).", "relaxations with a learned potential, and not DFT, 2 runs (68 atoms): 1 to 21 s each on one shared H100.", "r²SCAN+rVV10 relaxations of a coverage's candidates in our DFT code, with other functionals' single points (68 atoms): 2,159 s on 32 vCPUs (Intel Xeon)."]}